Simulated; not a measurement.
{"step": "Al(N(CH3)2)3F* → Al(N(CH3)2)2F* + N(CH3)2*", "face": "IrAl(110)", "about": "Part of a network of reactions for the thermal atomic layer deposition of IrAl on itself. The slab was cut from the crystal at rev-vdW-DF2's lattice (a = 3.006 Å), and is 6.5 Å thick, with its lowest 50% of atoms held and Al and Ir outermost. In rev-vdW-DF2 it had the lowest surface energy, by only 1 to 3%, of 8 endings of 5 low-index faces that aren't polar, each in its smallest cell, at chemical potentials midway between those of the film's equilibria with its two neighbouring solids. In rev-vdW-DF2's tests of this slab with Cl, CO and an adatom, a finer k-mesh than the energies' moved an energy of adsorption by up to 0.04 eV (2.2%), a wider cell (where the site was the same) by 0.02 eV (1.0%), and more held layers by 0.08 eV (4.1%), where the percentages are of those energies' mean size.", "method": "Plane-wave PAW DFT in our DFT code. rev-vdW-DF2 made the structures and vibrations, from starts that learned potentials proposed, and r²SCAN+rVV10, optB88-vdW and RPBE are single points on those structures. optB88-vdW is close kin to rev-vdW-DF2, so their agreement shows little, and RPBE has no dispersion, so it binds large fragments too weakly. A star marks what is adsorbed. Each fragment is alone in its cell on a clean face, where a film that grows is crowded and rough. Energies are electronic, with no zero-point energy unless they say so. The slab is Al56Ir56, with its lowest 56 atoms held, in a cell of 1.79 nm² by 25 Å, with a dipole correction. Its k-mesh is 2×2 shifted for structures and 2×2 shifted for energies, which are extrapolated from a Gaussian smearing of 0.2 eV. Each energy had a search for lower electronic states. rev-vdW-DF2's also tested for a magnet, and the other methods have spin only where it found one. Wavenumbers are with the slab held still, so by the reduced mass the stretch of a bond to one of its atoms is too low, by up to about half where that atom is much the lighter. Reactants and products are each at their lowest found, and apart, from runs that aren't among those timed here. Atoms count as bonded within 1.22 times the sum of their covalent radii plus 0.1 Å, and hollows of different stacking aren't told apart.", "search": "The learned potential PET-MAD began 18 scans and 40 guesses with the bonds half made, and refined the lowest, which it also tried at 24 other places. Another learned potential climbed from 32 copies of the lowest tops. DFT tried 4 of the lowest paths, and a lower one may exist. Moves between sites and conformers are taken to be faster than the step. One calculator jumped between all these structures, which is the likely cause of any warning on its trajectory's energy.", "known_errors": ["Against 15 barriers of small molecules on Ru, Rh, Ir and NiAl, derived from measurements (three are those of functionals that match molecular beams, one of them RPBE), the mean absolute error was 0.41 eV (46% of the mean size) in rev-vdW-DF2, 0.50 (55%) in r²SCAN+rVV10, 0.35 (39%) in optB88-vdW and 0.16 (18%) in RPBE. On average rev-vdW-DF2 put the 7 from the gas 0.56 eV (77%) too low, the 5 splittings on the surface 0.29 eV (31%) too low and the 3 recombinations 0.28 eV (22%) too high. In rev-vdW-DF2, 29 differences between them of over 0.2 eV (0.87 on average) were 58% off, and 86% had the right sign. So rev-vdW-DF2 missed our pass mark (0.2 eV and 25%, with differences under 50% off and 85% right in sign). RPBE met it. Trends between faces are barely tested. No measured case had a halogen, a precursor or a large ligand, or was on Mo or a silicide.", "In all 26 whole reactions that were checked against tabulated enthalpies (of metal halides, carbonyls and RuO₄), all four methods put the way from the gaseous precursor to the film too far uphill, by a mean 1.6 to 1.9 eV a molecule (47% to 57% of the mean size). Their spread doesn't show this error, and how it's shared among the steps is unknown.", "A random 162 steps were searched again on PET-MAD alone, about three times as hard and from another seed. In rev-vdW-DF2 its top was over 0.1 eV lower (about 14% of a typical barrier) in 24, and that much higher in 11. Only 10 of the lower ones were converged saddles that lead to the products, and those were at most 0.5 eV lower.", "As a test of the program alone, VASP made r²SCAN+rVV10 single points on the same structures for 1099 steps of smaller fragments without spin. Its barriers differed from our DFT code's by a mean 0.004 eV (0.6% of their mean size), and by at most 0.03."], "outcome": "The top is a saddle that was converged on DFT's forces, with a negative curvature along its mode. DFT relaxations from its two sides gave the structures before and after it. Those could stop at 0.05 eV/Å, so either may be a shelf and no true minimum.", "top_above_the_reactants_eV": {"rev-vdW-DF2": 0.42, "r²SCAN+rVV10": 0.58, "optB88-vdW": 0.36, "RPBE": 0.26, "range": "0.32 eV, 79% of their mean size (0.22 eV without RPBE)"}, "reaction_energy_eV": {"rev-vdW-DF2": -0.55, "r²SCAN+rVV10": -0.51, "optB88-vdW": -0.52, "RPBE": -0.87, "range": "0.36 eV, 59% of their mean size (0.04 eV without RPBE)", "signs": "agree"}, "rates": {"about": "By transition-state theory, at kT/h over the highest in free energy of the top and the two sides, with no tunnelling, diffusion or count of equivalent paths. Where two fragments meet, a constant is per site, and is to be multiplied by both coverages. The adsorbate's atoms vibrate harmonically on a rigid slab, with imaginary modes and those under 50 cm⁻¹ raised to that, which understates the entropy of what is loosely bound.", "°C": [200, 300, 400], "forward": {"rev-vdW-DF2_zero_point_change_to_the_top_eV": -0.08, "rev-vdW-DF2_prefactor_over_the_top_at_300_°C_per_s": "5.9e+12", "log10_rate_constant_per_s": {"rev-vdW-DF2": [9.1, 9.8, 10.2], "r²SCAN+rVV10": [7.4, 8.4, 9.1], "optB88-vdW": [9.7, 10.3, 10.7], "RPBE": [10.8, 11.2, 11.5], "range": [3.4, 2.8, 2.4], "range_without_RPBE": [2.3, 1.9, 1.6]}}, "backward": {"rev-vdW-DF2_zero_point_change_to_the_top_eV": -0.02, "rev-vdW-DF2_prefactor_over_the_top_at_300_°C_per_s": "2.7e+12", "log10_rate_constant_per_s": {"rev-vdW-DF2": [2.3, 4.0, 5.3], "r²SCAN+rVV10": [0.9, 3.0, 4.4], "optB88-vdW": [3.2, 4.8, 6.0], "RPBE": [0.6, 2.7, 4.2], "range": [2.6, 2.1, 1.8], "range_without_RPBE": [2.3, 1.8, 1.6]}}}, "in_rev-vdW-DF2": {"apart": {"Al(N(CH3)2)3F*": "Al to 2 Al; N to 1 Al (×2); N to 1 Ir", "Al(N(CH3)2)2F*": "Al to 2 Al and 1 Ir; N to 1 Al (×2)", "N(CH3)2*": "N to 1 Al and 1 Ir"}, "along_the_path": {"before": {"eV_against_the_top_on_the_structures_mesh": -0.05, "parting_Al1–N24_Å": 2.16, "bonded": "Al to 2 Al and 1 Ir; N to 1 Al (×3)"}, "top": {"eV_against_the_top_on_the_structures_mesh": 0.0, "parting_Al1–N24_Å": 2.56, "bonded": "Al to 2 Al and 1 Ir; N to 1 Al (×3)"}, "after": {"eV_against_the_top_on_the_structures_mesh": -1.02, "parting_Al1–N24_Å": 4.52, "bonded": "Al to 2 Al and 1 Ir; N to 1 Al (×2); N to 1 Al and 1 Ir"}}, "at_the_top": {"bonds_to_the_slab_Å": {"Al1–Ir(s)": [2.63], "Al1–Al(s)": [2.9, 3.0], "N6–Al(s)": [1.98], "N15–Al(s)": [2.0], "N24–Al(s)": [1.93]}, "own_bonds_Å": {"Al1–N6": 2.05, "C2–N6": 1.48, "N6–C7": 1.48, "Al1–N15": 1.98, "C11–N15": 1.48, "N15–C16": 1.47, "C20–N24": 1.47, "N24–C25": 1.47, "Al1–F29": 1.71}, "bader_charge_e": -0.97, "bader_charges_e": {"Al1": 2.32, "C2": 0.3, "N6": -1.45, "C7": 0.27, "C11": 0.3, "N15": -1.48, "C16": 0.28, "C20": 0.31, "N24": -1.33, "C25": 0.31, "F29": -0.87}, "work_function_eV": {"clean": 5.18, "with_it": 4.79}, "d_band_centre_of_the_bonded_atoms_when_clean_eV": -1.7, "largest_move_of_a_slab_atom_Å": 0.54, "wavenumbers_cm-1": "109i 69 77 83 101 141 145 156 180 184 193 196 202 207 220 230 235 240 258 274 292 297 313 346 359 389 399 463 485 500 506 526 705 878 888 889 1009 1016 1020 1064 1069 1073 1081 1089 1091 1109 1133 1137 1190 1194 1196 1368 1370 1372 1379 1397 1398 1403 1404 1412 1422 1429 1434 1434 1439 1447 1450 1455 1465 2779 2843 2873 2875 2896 2903 2906 2924 2927 2941 2950 2959 2962 2965 2974 2996 3028 3048", "structure_Å": "Al1 0.00 0.00 2.37; C2 -0.16 -2.93 3.27; H3 -0.82 -3.81 3.33; H4 -0.01 -2.53 4.29; H5 0.80 -3.28 2.86; N6 -0.76 -1.91 2.38; C7 -2.16 -1.74 2.85; H8 -2.71 -1.01 2.22; H9 -2.17 -1.37 3.89; H10 -2.71 -2.69 2.81; C11 2.61 -1.26 3.09; H12 2.39 -2.25 2.68; H13 2.29 -1.21 4.14; H14 3.71 -1.14 3.04; N15 1.97 -0.21 2.28; C16 2.56 1.07 2.71; H17 3.66 1.05 2.61; H18 2.19 1.91 2.07; H19 2.31 1.30 3.76; C20 -1.96 2.38 3.03; H21 -2.49 3.35 3.05; H22 -2.61 1.67 2.48; H23 -1.87 2.00 4.06; N24 -0.64 2.48 2.41; C25 0.19 3.33 3.29; H26 1.17 3.53 2.84; H27 0.34 2.84 4.27; H28 -0.31 4.30 3.46; F29 -0.23 0.24 4.04; Al(s) 1.97 -0.51 0.30; Al(s) -0.54 -2.23 0.44; Ir(s) -0.50 0.34 -0.19; Al(s) -0.56 2.88 0.53"}}, "notes": ["Whatever has over nine atoms other than H is in a wider cell than the rest. Each energy is taken against its own cell's clean slab."], "run_times": ["a search for a fragment's poses with the learned potential PET-MAD (141 atoms): 1,155 s on 16 vCPUs (Intel Xeon).", "a search for a step's saddles with the learned potential PET-MAD (141 atoms): 1,243 s on 16 vCPUs (Intel Xeon).", "rev-vdW-DF2 search for a saddle and its ends in our DFT code, with the learned potential PET-MAD choosing the steps, 2 runs (141 atoms): 4,029 to 4,276 s each on 16 vCPUs (Intel Xeon).", "rev-vdW-DF2 relaxation of a slab in our DFT code (112 atoms): 81 s on 16 vCPUs (AMD EPYC).", "rev-vdW-DF2 single point on a slab in our DFT code, with a search for lower electronic states, 3 runs (112 to 141 atoms): 57 to 543 s each on 16 vCPUs (AMD EPYC).", "r²SCAN+rVV10 single point on a slab in our DFT code, with a search for lower electronic states, 2 runs (112 to 141 atoms): 245 to 334 s each on 16 vCPUs (AMD EPYC).", "optB88-vdW single point on a slab in our DFT code, with a search for lower electronic states, 2 runs (112 to 141 atoms): 51 to 75 s each on 16 vCPUs (AMD EPYC).", "RPBE single point on a slab in our DFT code, with a search for lower electronic states, 2 runs (112 to 141 atoms): 50 to 93 s each on 16 vCPUs (AMD EPYC, Intel Xeon).", "searches for saddles and their ends with a learned potential, and not DFT (141 atoms): 12 s on one shared H100.", "rev-vdW-DF2 force constants of an adsorbate by finite differences in our DFT code, 5 runs (141 atoms): 1,178 to 4,368 s each on 16 vCPUs (AMD EPYC, Intel Xeon)."]}